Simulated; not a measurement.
{"material": "Be(0001) on B-ended MoB₂(0001) (rhombohedral MoB₂ structure)", "family": "metal films on borides", "design": {"metal": "Be(0001)", "substrate": "MoB2(0001):B"}, "interface": "Be(0001) on B-ended MoB₂(0001) (rhombohedral MoB₂ structure)", "metal_structure": "hcp", "model": "A clean film on a clean face, at 0 K. It is strained to a common cell with at least six of its atoms to a layer, and never to a smaller one or a multiple of that, even where the two lattices match, so it usually meets the face at many different sites. The work of adhesion is the work to part them, or twice the metal's surface energy if that is less. The contact angle follows from it by the Young–Dupré equation.", "method": "r²SCAN+rVV10 with PAW at 450 eV, in the DFT code. The learned potential PET-MAD searched for the face's reconstruction and the film's placing, and DFT relaxed the lowest that it found, with the ceramic's lower half held and the film's outer layers rigid. There is no dipole correction. Each material's crystal and surface energy, and an insulator's band edges, were calculated once beforehand, and aren't among this design's timed runs.", "check_against_measurements": {"summary": "The work of adhesion was compared with published wetting, mostly read at second hand (Samsonov 1973, Passerone 2006 and 2007, and others). Nearly all is of liquid drops, whose works were divided by 0.78, the median ratio of the liquids' measured tensions to the calculated surface energies. On 18 pairs, changes were 1.21 J/m² off, against 1.36 for predicting none. All 18 were calculated to wet fully, though 13 were measured at over 90°, perhaps on oxidised faces. Each value is then twice the metal's surface energy, whatever the substrate. With one disputed pair, Cu on TiB₂, the method is no better than predicting no change. The height is unchecked. Those pairs are all on TiB₂, ZrB₂ and HfB₂, so the other borides are unchecked, as are films of Sb, Bi and compounds.", "properties": {"work of adhesion": {"bar": "missed, with an error in a change of 1.21 J/m² where at most 0.45 was allowed, and 55% of signs right where 80% were needed", "least_change_taken_as_resolved": "1.3 J/m²"}}}, "warnings": ["This face's ending names its highest atoms, or an ionic crystal's highest cation, which needn't make up its whole outer plane."], "work_of_adhesion_J_per_m2": 2.78, "work_to_part_J_per_m2": 2.78, "work_to_part_before_sides_relax_J_per_m2": 3.07, "work_to_part_by_PET_MAD_J_per_m2": 2.18, "given_back_as_sides_relax_J_per_m2": {"film": 0.12, "ceramic": 0.17}, "contact_angle_degrees": 67, "metal_surface_energy_J_per_m2": 1.99, "ceramic_surface_energy_mean_of_both_faces_J_per_m2": 3.67, "first_layer_above_highest_ceramic_atom_angstrom": 1.67, "first_layer_to_nearest_ceramic_atom": {"Be–B": {"least_angstrom": 1.94, "mean_angstrom": 2.01, "film_atoms": 7, "film_atoms_near_the_least": 7, "near_means_within_angstrom": 0.35}, "Be–Mo": {"least_angstrom": 3.53, "mean_angstrom": 3.65, "film_atoms": 7, "film_atoms_near_the_least": 7, "near_means_within_angstrom": 0.35}}, "in_the_top_angstrom_of_a_cell_of_the_bare_face": "2 B", "area_angstrom2": 31.4, "film_principal_strains": [0.0067, 0.0067], "angle_as_laid_between_film_shortest_in_plane_bond_and_face_shortest_repeat_degrees": 19.1, "k_mesh": [5, 5, 1], "crystals": ["MoB₂ is indexed in R-3m, with a = 3.010 Å, c = 20.848 Å, as DFT relaxed it. It started from the Materials Project's entry mp-2331, which PET-MAD relaxed first."], "structure_relaxed_by_PET_MAD": {"cell_angstrom": [[6.019, 0.0, 0.0], [3.01, 5.213, 0.0], [0.0, 0.0, 30.491]], "elements": ["B", "B", "B", "B", "B", "B", "B", "B", "Mo", "Mo", "Mo", "Mo", "B", "B", "B", "B", "B", "B", "B", "B", "Mo", "Mo", "Mo", "Mo", "B", "B", "B", "B", "B", "B", "B", "B", "Mo", "Mo", "Mo", "Mo", "B", "B", "B", "B", "B", "B", "B", "B", "Mo", "Mo", "Mo", "Mo", "Be", "Be", "Be", "Be", "Be", "Be", "Be", "Be", "Be", "Be", "Be", "Be", "Be", "Be", "Be", "Be", "Be", "Be", "Be", "Be", "Be", "Be", "Be", "Be", "Be", "Be", "Be", "Be"], "positions_angstrom": [[4.521, 4.336, 17.957], [2.996, 1.778, 17.824], [7.499, 4.306, 17.828], [6.068, 1.723, 17.813], [2.979, 5.171, 17.875], [1.507, 2.603, 17.632], [6.01, 5.259, 17.87], [4.569, 2.585, 17.874], [3.034, 3.476, 16.178], [1.501, 0.846, 16.18], [6.007, 3.492, 16.18], [4.516, 0.867, 16.188], [3.004, 5.212, 14.615], [1.505, 2.604, 14.614], [6.024, 5.214, 14.614], [4.516, 2.599, 14.616], [3.007, 3.474, 13.97], [1.504, 0.869, 13.97], [6.019, 3.473, 13.97], [4.513, 0.868, 13.978], [0.001, -0.0, 12.392], [1.506, 2.606, 12.391], [3.011, 0.0, 12.392], [4.516, 2.606, 12.392], [3.01, 3.475, 10.839], [1.505, 0.869, 10.839], [6.019, 3.475, 10.839], [4.514, 0.869, 10.839], [4.514, 4.344, 10.789], [3.01, 1.738, 10.789], [7.524, 4.344, 10.789], [6.019, 1.738, 10.789], [3.01, 5.212, 9.233], [1.505, 2.606, 9.233], [6.02, 5.212, 9.233], [4.515, 2.606, 9.233], [4.514, 4.344, 7.6], [3.01, 1.737, 7.6], [7.524, 4.344, 7.6], [6.019, 1.737, 7.6], [3.01, 5.213, 6.978], [1.505, 2.606, 6.978], [6.019, 5.213, 6.978], [4.514, 2.606, 6.978], [4.514, 4.344, 5.5], [3.01, 1.737, 5.5], [7.524, 4.344, 5.5], [6.019, 1.737, 5.5], [3.754, 3.291, 19.623], [5.837, 4.179, 19.614], [6.236, 6.34, 19.682], [7.972, 4.802, 19.686], [8.433, 7.072, 19.678], [10.043, 5.533, 19.615], [7.549, 2.597, 19.581], [7.129, 7.307, 21.429], [6.259, 2.874, 21.374], [6.68, 5.09, 21.428], [8.431, 3.569, 21.376], [8.828, 5.814, 21.428], [4.536, 4.332, 21.435], [10.956, 6.554, 21.375], [3.675, 3.339, 23.206], [5.824, 4.084, 23.206], [6.254, 6.318, 23.206], [7.974, 4.829, 23.206], [8.404, 7.063, 23.206], [10.124, 5.573, 23.206], [7.544, 2.595, 23.206], [7.114, 7.311, 24.991], [6.254, 2.843, 24.991], [6.684, 5.077, 24.991], [8.404, 3.588, 24.991], [8.834, 5.822, 24.991], [4.535, 4.332, 24.991], [10.984, 6.566, 24.991]]}, "structure_relaxed_by_DFT": {"cell_angstrom": [[6.019, 0.0, 0.0], [3.01, 5.213, 0.0], [0.0, 0.0, 30.491]], "elements": ["B", "B", "B", "B", "B", "B", "B", "B", "Mo", "Mo", "Mo", "Mo", "B", "B", "B", "B", "B", "B", "B", "B", "Mo", "Mo", "Mo", "Mo", "B", "B", "B", "B", "B", "B", "B", "B", "Mo", "Mo", "Mo", "Mo", "B", "B", "B", "B", "B", "B", "B", "B", "Mo", "Mo", "Mo", "Mo", "Be", "Be", "Be", "Be", "Be", "Be", "Be", "Be", "Be", "Be", "Be", "Be", "Be", "Be", "Be", "Be", "Be", "Be", "Be", "Be", "Be", "Be", "Be", "Be", "Be", "Be", "Be", "Be"], "positions_angstrom": [[4.516, 4.34, 17.957], [2.984, 1.756, 17.786], [7.521, 4.31, 17.788], [6.049, 1.748, 17.773], [2.978, 5.199, 17.874], [1.506, 2.604, 17.596], [6.026, 5.246, 17.867], [4.543, 2.579, 17.87], [3.036, 3.482, 16.182], [1.501, 0.838, 16.183], [5.998, 3.492, 16.184], [4.514, 0.865, 16.185], [3.007, 5.208, 14.615], [1.505, 2.605, 14.614], [6.018, 5.215, 14.614], [4.519, 2.604, 14.615], [3.01, 3.474, 14.003], [1.506, 0.868, 14.003], [6.02, 3.473, 14.003], [4.516, 0.868, 14.003], [-0.003, -0.0, 12.389], [1.505, 2.606, 12.397], [3.012, 0.002, 12.39], [4.516, 2.603, 12.389], [3.01, 3.475, 10.839], [1.505, 0.869, 10.839], [6.019, 3.475, 10.839], [4.514, 0.869, 10.839], [4.514, 4.344, 10.789], [3.01, 1.738, 10.789], [7.524, 4.344, 10.789], [6.019, 1.738, 10.789], [3.01, 5.212, 9.233], [1.505, 2.606, 9.233], [6.02, 5.212, 9.233], [4.515, 2.606, 9.233], [4.514, 4.344, 7.6], [3.01, 1.737, 7.6], [7.524, 4.344, 7.6], [6.019, 1.737, 7.6], [3.01, 5.213, 6.978], [1.505, 2.606, 6.978], [6.019, 5.213, 6.978], [4.514, 2.606, 6.978], [4.514, 4.344, 5.5], [3.01, 1.737, 5.5], [7.524, 4.344, 5.5], [6.019, 1.737, 5.5], [3.776, 3.303, 19.644], [5.805, 4.197, 19.638], [6.241, 6.353, 19.653], [7.951, 4.81, 19.656], [8.432, 7.056, 19.649], [10.037, 5.503, 19.643], [7.544, 2.6, 19.535], [7.134, 7.313, 21.434], [6.252, 2.878, 21.371], [6.671, 5.098, 21.433], [8.432, 3.574, 21.373], [8.822, 5.806, 21.434], [4.534, 4.335, 21.434], [10.953, 6.552, 21.372], [3.673, 3.341, 23.209], [5.823, 4.086, 23.209], [6.253, 6.32, 23.209], [7.973, 4.831, 23.209], [8.403, 7.065, 23.209], [10.122, 5.575, 23.209], [7.543, 2.597, 23.209], [7.113, 7.313, 24.994], [6.253, 2.845, 24.994], [6.683, 5.079, 24.994], [8.403, 3.59, 24.994], [8.833, 5.824, 24.994], [4.533, 4.334, 24.994], [10.982, 6.568, 24.994]]}, "run_times": ["search of a film's placings with PET-MAD (76 atoms): 64 s on 16 vCPUs (Intel Xeon).", "r²SCAN+rVV10 relaxation of a slab, 5 runs (28 to 76 atoms): 26 to 209 s each on 16 vCPUs (Intel Xeon)."]}